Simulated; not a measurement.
{"formula": "Ba2Ni2In3", "space_group": "C2/m", "property": "Bader charges", "method": {"name": "r²SCAN, with Bader's analysis of the density", "program": "our DFT code", "known_error": "In our tests on over 100 crystals, our DFT code's and VASP's mean charges of an element differed by 0.01 e in the median, and by about 0.3 e at most, in perchlorates, where our DFT code's match a calculation with all the electrons."}, "notes": ["A Bader charge is not an oxidation state: in a salt it's usually smaller, and in an alloy it also counts how the atoms share the space.", "Our own script averages the atoms' charges, and gives any maximum of the density on a bond between two like atoms of a non-metal or metalloid to those atoms.", "Electrons between the atoms, as in an electride, count as an atom's unless the density has a maximum there."], "values": {"mean_charges_e": {"Ba": 1.1, "Ni": -0.61, "In": -0.32}, "mean_basin_volumes_Å3": {"Ba": 29.2, "Ni": 19.9, "In": 27.3}}, "structure": {"cell": {"a": 11.989, "b": 4.4, "c": 8.098, "beta": 122.4}, "sites": [["Ba", "4i", 0.3656, 0, 0.2316], ["Ni", "4i", 0.3836, 0, 0.803], ["In", "2a", 0, 0, 0], ["In", "4i", 0.1546, 0, 0.4407]], "relaxed_in": "r²SCAN", "starting_structure": "a calculated one from the Alexandria database"}, "ground_state": {"method": "r²SCAN", "program": "our DFT code", "energy_above_hull_meV_per_atom": 147, "magnetic_order": "none"}, "run_times": {"this_property": ["Our DFT code, r²SCAN single point with Bader charges (7 atoms, 450 k-points): 33 s on 4 vCPUs (AMD EPYC)."]}}